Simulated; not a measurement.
{"formula": "Sr4F9", "space_group": "I4/mmm", "property": "band gap", "method": {"name": "HSE06, without phonons or spin–orbit coupling", "program": "dft", "known_error": "We have no test on such magnets, and in our tests on 44 magnetic insulators of 3d metals HSE06 missed the measured gap by 0.7 eV on average."}, "notes": ["The least direct gap is taken within one spin.", "HSE06's band edges were sought on its k-mesh, at points where the ground state's bands lie at or near their edges, and where its own levels pointed to a narrower gap. So a place that symmetry doesn't fix is usually taken from those bands, and is only rough.", "Coordinates of k are in the reciprocal axes of the conventional cell.", "The remaining notes are on the crystal's structure and ground state.", "r²SCAN can choose the wrong magnetic order, or give one to a crystal that really has none."], "caution": "The crystal's structure or ground state is in some doubt; see the notes after the results.", "values": {"band_gap_eV": 1.61, "gap_type": "indirect", "valence_top_at": "Γ", "conduction_bottom_at": "zone-boundary point k = (0.5, 0.5, 0)", "least_direct_gap_eV": 1.68, "least_direct_gap_at": "near k = (0.29, 0.29, 0)", "sizes_of_the_largest_moments_within_atomic_spheres_μB": {"F": 0.73}}, "structure": {"cell": {"a": 5.844, "c": 11.56}, "sites": [["Sr", "4c", 0, 0.5, 0], ["Sr", "4e", 0, 0, 0.2415], ["F", "2a", 0, 0, 0], ["F", "16m", 0.2417, 0.2417, 0.3731]], "relaxed_in": "r²SCAN", "starting_structure": "a calculated one, made by putting other elements into a structure from the Materials Project or the Crystallography Open Database and relaxing it with the learned potential PET-OMat"}, "ground_state": {"method": "r²SCAN", "program": "dft", "energy_above_hull_meV_per_atom": 40, "band_gap_eV": 0.25, "magnetic_order": "ferromagnetic", "kind_of_order_is_decided_in_this_method": false}, "notes_on_the_results": {"notes": ["Both edges belong to the minority spin.", "The remaining notes are on the crystal's structure and ground state.", "A distortion to a lower symmetry strains the crystal by up to 1.7% and shifts atoms by up to 0.06 Å, which is averaged out in the structure that is given."]}, "run_times": {"this_property": ["HSE06 single point with band energies, 2 runs (13 atoms, 45 k-points, spin-polarised): 36 s (bands at 5 k-points) and 44 s (bands at 16 k-points) on 16 vCPUs (AMD EPYC)."]}}